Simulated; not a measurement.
{"material": "Ti on 4H-SiC(0001)", "family": "contacts to silicon carbide", "design": {"semiconductor": "4H-SiC", "face": "(0001)", "contact": "Ti"}, "name": "Ti on 4H-SiC(0001)", "semiconductor": "4H-SiC", "semiconductor_face": "(0001)", "contact": "Ti", "contact_structure": "hcp", "contact_space_group": "P6_3/mmc", "spin": "none, so any magnetic order is left out", "terminating_element": null, "segregated_element": null, "method": "Periodic cells of alternating semiconductor and contact, each with two interfaces and its own orientation of the contact, which takes the strain. The learned potential PET-MAD chose each cell's endings and arrangement. Our DFT code then relaxed all but the semiconductor's middle in r²SCAN (PAW, 480 eV). A barrier joins r²SCAN's Fermi level to the bulk's HSE06 band edges through the electrostatic potential in that middle, with spin–orbit coupling in the valence edge. It is the named face's, and the interface energy is the mean of that face's and the opposite one's. The interface energy is against the bulk semiconductor and the strained contact, whose strain energy is the learned potential's, at the chemical potentials given, which are in the middle of any range that is left free, and against the pure element for any added atoms. That with no reservoir has each cell at the potentials that favour it least, of those that the two crystals allow. A relaxation has settled once its forces are under 0.12 eV/Å and the next step promises under 0.03 eV, or once they are under 0.35 eV/Å and two steps have gained under 0.03 eV.", "check_against_measurements": {"summary": "This method failed its comparison with measurements on such contacts. Against 8 published barriers of cleanly laid or reacted contacts on bare 6H-SiC, it was 0.39 eV off (root mean square), and 0.18 eV too high on average. Seven more, on oxygen-covered 3C-SiC, were 0.71 eV too low. Over all 15, the difference between two contacts was 0.51 eV off, which is worse than the 0.41 eV of predicting none, and had the right sign in only 12 of 23 pairs that differ by 0.2 eV or more. Most compounds, and interface energies, are unchecked. The calculated gaps are 0.11 to 0.14 eV under the measured ones in Hara's thesis (Kyoto University). So these values are this method's, and aren't known to be a real contact's.", "properties": {}}, "notes": ["on this polar face the barrier is rough, as the potential's slope in the semiconductor's middle is followed in a straight line to the face", "every interface is clean and at 0 K; the search lets the outer 3 to 4 Å of each crystal mix, which for a reactive metal can take up most or all of the contact, as that may be only 11 Å thick", "the search is short and can miss the lowest arrangement, and the barriers have no image lowering or band bending", "the k-mesh is shifted to leave out the zone's centre, so states at a band's very edge aren't sampled; a negative barrier means that the Fermi level lies in the band, and its size is rough", "VASP supplied the band edges' small steps from the k-mesh to the true extrema, and the spin–orbit shift", "the search could add or remove outer atoms, so the element that meets the contact needn't be the one that usually ends this face"], "caution": "Some of these results are doubtful; see the notes after them.", "electron_barrier_eV": 1.2, "hole_barrier_eV": 1.94, "hse06_band_gap_eV": 3.14, "interface_energy_J_per_m2": -2.19, "interface_energy_with_no_reservoir_J_per_m2": -1.84, "values_are": "means over the cells", "cells_without_a_result": 0, "barrier_standard_error_eV": 0.27, "barrier_standard_error_is": "from the 0.27 eV by which such a contact's cells usually scatter", "chemical_potentials_against_the_elements_eV": {"Si": -0.36, "C": -0.36, "Ti": 0.0}, "cells": [{"contact_face": "(0001)", "contact_strains_percent": [4.8, 4.8], "area_angstrom2": 24.6, "formula": "C27Si24Ti21", "electron_barrier_eV": 1.2, "hole_barrier_eV": 1.94, "interface_energy_J_per_m2": -2.19, "rough_electron_barrier_at_the_opposite_face_eV": 0.51, "k_mesh": [6, 6, 1], "largest_force_eV_per_angstrom": 0.084, "relaxation_settled": true, "thickest_mixed_layer_angstrom": 1.2, "contact_atoms": 21, "contact_atoms_over_3.6_angstrom_from_the_semiconductors": 12, "structure_from_the_learned_potential": {"lattice_angstrom": [[0.0, 5.327, 0.0], [-4.614, -2.664, 0.0], [1.557, 0.879, 35.745]], "species": ["Ti", "Ti", "Ti", "Ti", "Ti", "Ti", "C", "C", "C", "Si", "Si", "Si", "C", "C", "C", "Si", "Si", "Si", "C", "C", "C", "Si", "Si", "Si", "C", "C", "C", "Si", "Si", "Si", "C", "C", "C", "Si", "Si", "Si", "C", "C", "C", "Si", "Si", "Si", "C", "C", "C", "Si", "Si", "Si", "C", "C", "C", "Si", "Si", "Si", "Ti", "Ti", "Ti", "C", "C", "C", "Ti", "Ti", "Ti", "Ti", "Ti", "Ti", "Ti", "Ti", "Ti", "Ti", "Ti", "Ti"], "cartesian_positions_angstrom": [[-1.537, -0.886, -14.206], [-3.074, 1.77, -14.206], [-0.005, 1.773, -14.206], [-3.077, 3.551, -11.956], [-4.615, 0.887, -11.955], [-1.54, 0.887, -11.954], [-4.614, 2.662, -10.412], [-1.539, 2.662, -10.412], [-3.076, -0.002, -10.412], [-1.538, 4.437, -9.739], [-4.613, -0.89, -9.739], [-3.076, 1.773, -9.739], [-1.539, 4.438, -7.873], [-3.077, 1.773, -7.872], [-4.614, -0.89, -7.872], [-4.615, 0.886, -7.231], [-3.076, 3.549, -7.232], [-1.538, 0.886, -7.231], [-1.538, 0.887, -5.353], [-3.075, -1.776, -5.354], [-4.613, 0.886, -5.353], [-4.614, -0.89, -4.718], [-1.537, 4.438, -4.718], [-3.076, 1.775, -4.718], [-4.614, -0.888, -2.836], [-1.538, 4.44, -2.836], [-3.076, 1.776, -2.836], [-3.076, 0.0, -2.205], [0.0, 0.0, -2.205], [-1.538, 2.664, -2.205], [-3.076, 0.0, -0.312], [0.0, 0.0, -0.312], [-1.538, 2.664, -0.312], [-4.614, -0.888, 0.312], [-1.538, 4.44, 0.312], [-3.076, 1.776, 0.312], [-4.614, -0.888, 2.199], [-1.538, 4.44, 2.199], [-3.076, 1.776, 2.199], [-1.538, 0.888, 2.83], [-3.076, -1.776, 2.83], [-4.614, 0.888, 2.83], [-1.538, 0.889, 4.736], [-3.076, -1.775, 4.736], [-4.613, 0.889, 4.736], [-4.614, -0.886, 5.344], [-1.538, 4.441, 5.343], [-3.076, 1.777, 5.344], [-3.078, 1.777, 7.246], [-0.003, 1.777, 7.246], [-1.54, 4.441, 7.246], [-1.54, 2.664, 7.837], [-3.078, 0.0, 7.837], [-0.002, 5.328, 7.837], [-4.612, -0.885, 9.88], [-3.074, 1.779, 9.88], [-1.536, 4.442, 9.88], [-4.609, 2.667, 11.126], [-3.071, 0.003, 11.126], [-1.533, 2.667, 11.126], [-3.071, 3.555, 12.22], [-4.609, 0.891, 12.22], [-1.533, 0.892, 12.22], [-3.086, 1.78, 14.714], [-0.011, 1.78, 14.715], [-1.548, -0.884, 14.713], [-1.54, 2.664, 16.964], [-3.073, -0.003, 16.964], [-0.002, -0.006, 16.964], [-3.072, 1.775, 19.244], [0.004, 1.775, 19.241], [-1.534, -0.888, 19.246]]}, "structure_relaxed_in_r2scan": {"lattice_angstrom": [[0.0, 5.327, 0.0], [-4.614, -2.664, 0.0], [1.566, 0.873, 35.645]], "species": ["Ti", "Ti", "Ti", "Ti", "Ti", "Ti", "C", "C", "C", "Si", "Si", "Si", "C", "C", "C", "Si", "Si", "Si", "C", "C", "C", "Si", "Si", "Si", "C", "C", "C", "Si", "Si", "Si", "C", "C", "C", "Si", "Si", "Si", "C", "C", "C", "Si", "Si", "Si", "C", "C", "C", "Si", "Si", "Si", "C", "C", "C", "Si", "Si", "Si", "Ti", "Ti", "Ti", "C", "C", "C", "Ti", "Ti", "Ti", "Ti", "Ti", "Ti", "Ti", "Ti", "Ti", "Ti", "Ti", "Ti"], "cartesian_positions_angstrom": [[-1.525, -0.875, -14.165], [-3.063, 1.756, -14.166], [-0.016, 1.772, -14.165], [-3.075, 3.55, -11.942], [-4.613, 0.886, -11.936], [-1.537, 0.886, -11.929], [-4.612, 2.662, -10.404], [-1.537, 2.663, -10.404], [-3.075, -0.002, -10.404], [-1.538, 4.438, -9.757], [-4.612, -0.889, -9.757], [-3.076, 1.775, -9.757], [-1.538, 4.438, -7.875], [-3.076, 1.775, -7.875], [-4.613, -0.889, -7.875], [-4.614, 0.887, -7.242], [-3.076, 3.551, -7.241], [-1.538, 0.887, -7.242], [-1.538, 0.888, -5.351], [-3.075, -1.776, -5.351], [-4.613, 0.887, -5.351], [-4.613, -0.888, -4.721], [-1.537, 4.439, -4.721], [-3.075, 1.775, -4.721], [-4.614, -0.888, -2.836], [-1.538, 4.44, -2.836], [-3.076, 1.776, -2.836], [-3.076, 0.0, -2.205], [0.0, 0.0, -2.205], [-1.538, 2.664, -2.205], [-3.076, 0.0, -0.312], [0.0, 0.0, -0.312], [-1.538, 2.664, -0.312], [-4.614, -0.888, 0.312], [-1.538, 4.44, 0.312], [-3.076, 1.776, 0.312], [-4.614, -0.888, 2.199], [-1.538, 4.44, 2.199], [-3.076, 1.776, 2.199], [-1.538, 0.888, 2.83], [-3.076, -1.776, 2.83], [-4.614, 0.888, 2.83], [-1.54, 0.889, 4.722], [-3.078, -1.775, 4.722], [-4.616, 0.889, 4.722], [-4.616, -0.887, 5.345], [-1.54, 4.441, 5.345], [-3.078, 1.777, 5.345], [-3.079, 1.778, 7.225], [-0.003, 1.778, 7.225], [-1.542, 4.442, 7.225], [-1.541, 2.666, 7.858], [-3.08, 0.003, 7.858], [-0.004, 5.33, 7.858], [-4.618, -0.885, 9.917], [-3.08, 1.779, 9.917], [-1.542, 4.442, 9.917], [-4.619, 2.667, 11.146], [-3.08, 0.003, 11.146], [-1.543, 2.667, 11.146], [-3.082, 3.555, 12.257], [-4.618, 0.891, 12.257], [-1.543, 0.892, 12.257], [-3.054, 1.764, 14.787], [0.021, 1.763, 14.796], [-1.516, -0.901, 14.78], [-1.526, 2.664, 16.982], [-3.036, -0.014, 16.98], [0.014, -0.03, 16.981], [-3.063, 1.766, 19.245], [0.014, 1.768, 19.231], [-1.525, -0.896, 19.258]]}}], "notes_on_the_results": {"notes": ["a negative interface energy may mean that the two crystals gain by reacting, or may come from where a free chemical potential was put in its range. The barrier is that of the arrangements found, and another search could give a different one", "the search could add or remove atoms at the chemical potentials given, as if from a reservoir, and the interface energy includes what that gained; had the two crystals been their only source, with pure elements left over, the same cells would give −1.84 J/m², or less if those elements reacted in turn"]}, "run_times": ["structure search with the learned potential PET-MAD, 2 runs (72 to 159 atoms): 429 to 938 s each on 16 vCPUs (AMD EPYC).", "r²SCAN relaxation in our DFT code (72 atoms): 71 s on 16 vCPUs (AMD EPYC).", "r²SCAN single point in our DFT code (72 atoms): 216 s on 16 vCPUs (AMD EPYC)."]}